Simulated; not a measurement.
{"formula": "Cr3C2", "space_group": "Pnma", "property": "the elastic constants, and the bulk, shear and Young's moduli, in a hybrid", "method": {"name": "small strains in a hybrid, starting from the crystal as relaxed in PBE0", "program": "dft", "run_in": "PBE0", "in_general": "The crystal is strained slightly along each independent direction, in the hybrid that relaxed it and its own magnetic order. Each cell's atoms are relaxed on a coarse k-mesh, and r²SCAN's change of stress on a fine one corrects for that, except in a magnetic or correlated insulator, or where a strain nearly closes r²SCAN's gap. The moduli are Hill's means at 0 K. The DFT code relaxes the crystal and each strained cell's atoms, and gives the stresses. Our own scripts combine them and fit the constants.", "caveats": ["Those differ slightly, which adds to the error of any difference between the runs, and can by itself fail a check."]}, "caution": "Some of these results are doubtful; see the notes after them.", "values": {"bulk_modulus_in_GPa": null, "shear_modulus_in_GPa": null, "Young's_modulus_in_GPa": null}, "structure": {"cell": {"a": 5.641, "b": 2.779, "c": 11.714}, "sites": [["Cr", "4c", 0.0406, 0.25, 0.0968], ["Cr", "4c", 0.165, 0.25, 0.7285], ["Cr", "4c", 0.3638, 0.25, 0.9286], ["C", "4c", 0.1084, 0.25, 0.2953], ["C", "4c", 0.2208, 0.25, 0.5468]], "relaxed_in": "PBE0", "starting_structure": "a measured one from the Crystallography Open Database"}, "notes_on_the_results": {"notes": ["There are no reliable elastic constants in PBE0. A strained cell lies 19.9 meV per atom lower than it would if its stress were linear in the strain, so the stresses give no reliable elastic constants. That can happen where a strain lets an open shell's orbitals or spins settle into another state, or where the crystal is near an instability.", "A linear fit to the stresses all the same gives, in GPa, C₁₁ = 134, C₁₂ = 73.3, C₁₃ = 118, C₂₂ = 557, C₂₃ = 99.2, C₃₃ = 419, C₄₄ = 195, C₅₅ = 151, C₆₆ = 208 (atoms relaxed under strains of about 2%, x along a and y in the plane of a and b). Hill's mean of those gives a bulk modulus of 157 GPa and a shear modulus of 142 GPa. These numbers may be far off, and don't count as results."]}, "run_times": {"this_calculation": ["r²SCAN relaxation in a fixed cell for the elastic constants, 7 runs (20 atoms, 1,050 k-points, spin-polarised): from 15 min (6 steps) to 22 min (7 steps) on 16 vCPUs (AMD EPYC), summing to 2.1 h.", "PBE0 relaxation in a fixed cell for the elastic constants, 7 runs (20 atoms, 24 k-points, spin-polarised): from 13 min (6 steps) to 2.2 h (15 steps) on 16 vCPUs, summing to 6.0 h.", "r²SCAN single point for the elastic constants, 13 runs (20 atoms, spin-polarised): from 14 s (24 k-points) to 29 s (30 k-points) on 4 vCPUs, summing to 4.5 min.", "r²SCAN single point for the elastic constants, 7 runs (20 atoms, 1,050 k-points, spin-polarised): 2.4 to 8.7 min each on 16 vCPUs, summing to 34 min.", "PBE0 single point for the elastic constants, 6 runs (20 atoms, 30 k-points, spin-polarised): 8.4 to 22 min each on 16 vCPUs (AMD EPYC), summing to 90 min.", "Together these used 163 vCPU-hours."]}}